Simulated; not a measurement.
{"formula": "RbScF4", "space_group": "Cmcm", "property": "effective masses", "method": {"name": "r²SCAN without spin–orbit coupling or phonons, as the bare bands' conductivity masses, averaged over each edge's carriers at 300 K", "program": "The DFT code and BoltzTraP2 26.3.1", "known_error": "We have no test on bands as narrow as its holes', whose masses depend strongly on the functional, and whose real carriers often hop as small polarons, while in our tests the electrons' masses of 12 semiconductors were 8% off HSE06's."}, "notes": ["A carrier's mass is the harmonic mean over directions.", "The distance to the next band is the least at one k-point, among the states within 0.1 eV of the edge.", "Values are capped at 50 mₑ. A heavier mass is only rough, and the interpolation's noise can make it far too light.", "Coordinates of k are in the reciprocal axes of the conventional cell.", "The remaining notes are on the crystal's structure and ground state.", "The gap of a halide in r²SCAN is typically 25 to 35% too narrow, by our tests."], "structure": {"cell": {"a": 4.096, "b": 12.988, "c": 7.993}, "sites": [["Rb", "4c", 0, 0.2692, 0.25], ["Sc", "4a", 0, 0, 0], ["F", "4b", 0, 0.5, 0], ["F", "4c", 0, 0.0345, 0.25], ["F", "8f", 0, 0.1487, 0.5488]], "relaxed_in": "r²SCAN", "starting_structure": "a calculated one from the Materials Project"}, "values": {"electron_mass_mₑ": 2.0, "electron_masses_by_direction_mₑ": {"along a": 1.3, "along c": 1.4, "along b": "over 50"}, "electron_density_of_states_mass_mₑ": 4.2, "effective_density_of_conduction_states_at_300_K_per_cm3": 2.1e+20, "conduction_bottom_at": "zone-boundary point k = (0, 1, 0)", "distance_to_the_next_conduction_band_eV": 0.46, "hole_mass_mₑ": 8.7, "hole_masses_by_direction_mₑ": {"along a": 3.8, "along b": 25, "along c": 25}, "hole_density_of_states_mass_mₑ": 13, "effective_density_of_valence_states_at_300_K_per_cm3": 1.1e+21, "valence_top_at": "near k = (0.5, 0, 0)", "distance_to_the_next_valence_band_eV": 0.0}, "ground_state": {"method": "r²SCAN", "program": "dft", "energy_above_hull_meV_per_atom": 8, "magnetic_order": "none"}, "notes_on_the_results": {"notes": ["Electrons, whose edge lies at the zone-boundary point k = (0, 1, 0): 1.27 mₑ along a, 1.42 along c and over 5400 along b, with a harmonic mean of 2.01. Their density-of-states mass, with all bands and valleys, is 4.16 mₑ. At the edge's own wavevector, the next band lies 0.61 eV higher. Among the states within 0.1 eV of the edge, that vertical distance falls to about 0.46 eV."]}, "run_times": {"this_property": ["r²SCAN single point with band energies, 2 runs (12 atoms, 48 k-points): 8 s (bands at 2 k-points) and 13 s (bands at 56 k-points) on 4 vCPUs (Intel Xeon).", "r²SCAN single point with band energies, 4 runs (12 atoms, 48 k-points): from 6 s (bands at 283 k-points) to 12 s (bands at 320 k-points) on 16 vCPUs, summing to 36 s.", "BoltzTraP2, band interpolation and Boltzmann transport (12 atoms, 11 bands, 492 irreducible k-points): 8 s on 4 vCPUs (Intel Xeon).", "Together these used 12 vCPU-minutes."]}}